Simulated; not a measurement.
{"formula": "CeSn3", "space_group": "Pm-3m", "property": "the elastic constants, and the bulk, shear and Young's moduli, in HSE06", "method": {"name": "small strains in HSE06, starting from the crystal as relaxed in HSE06", "program": "dft", "run_in": "HSE06", "in_general": "The crystal is relaxed in HSE06, with D3 dispersion if its ground state is in HSE06+D3 or has layers, chains or molecules, and strained slightly along each independent direction, in its magnetic order. Each cell's atoms are relaxed on a coarse k-mesh, and r²SCAN's change of stress on a fine one corrects for that, except in magnetic, correlated or nearly gapless insulators. The moduli are Hill's means at 0 K. The DFT code relaxes the crystal and each strained cell's atoms, and gives the stresses. Our own scripts combine them and fit the constants."}, "caution": "Some of these results are doubtful; see the notes after them.", "structure": {"cell": {"a": 4.746}, "sites": [["Ce", "1a", 0, 0, 0], ["Sn", "3c", 0, 0.5, 0.5]], "relaxed_in": "HSE06", "starting_structure": "a measured one from the Crystallography Open Database"}, "values": {"bulk_modulus_in_HSE06_in_GPa": null, "shear_modulus_in_HSE06_in_GPa": null, "Young's_modulus_in_HSE06_in_GPa": null}, "notes_on_the_results": {"notes": ["There are no reliable elastic constants in HSE06. A strained cell lies 29.2 meV per atom higher than it would if its stress were linear in the strain, so the stresses give no reliable elastic constants. That can happen where a strain lets an open shell's orbitals or spins settle into another state, or where the crystal is near an instability.", "A linear fit to the stresses all the same gives, in GPa, C₁₁ = 77.0, C₁₂ = 56.8, C₄₄ = 32.4 (atoms relaxed under strains of about 2%, averaged over magnetic domains). Hill's mean of those gives a bulk modulus of 63.6 GPa and a shear modulus of 20.3 GPa. These numbers may be far off, and don't count as results."]}, "run_times": {"this_calculation": ["r²SCAN relaxation in a fixed cell for the elastic constants, 5 runs (8 atoms, 1,500 k-points, spin-polarised, 1 step): 3.0 to 12 min each on 16 vCPUs, summing to 35 min.", "HSE06 relaxation in a fixed cell for the elastic constants, 5 runs (8 atoms, 54 k-points, spin-polarised, 1 step): 2.6 to 12 min each on 16 vCPUs, summing to 30 min.", "r²SCAN single point for the elastic constants, 9 runs (8 atoms, spin-polarised): from 74 s (54 k-points) to 4.5 min (108 k-points) on 4 vCPUs (Intel Xeon), summing to 22 min.", "r²SCAN single point for the elastic constants, 5 runs (8 atoms, 1,500 k-points, spin-polarised): 89 s to 8.8 min each on 16 vCPUs, summing to 20 min.", "HSE06 single point for the elastic constants, 4 runs (8 atoms, 108 k-points, spin-polarised): 6.7 to 28 min each on 16 vCPUs, summing to 67 min.", "Together these used 42 vCPU-hours."]}}